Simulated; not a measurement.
{"step": "cyclo[CH2CH2CH2CHCH]* → cyclo[CH2CH2CHCHCH]* + H*", "face": "tetragonal MoSi₂(112)", "about": "Part of a network of reactions for the thermal atomic layer deposition of MoSi2 on itself. The slab was cut from the crystal at rev-vdW-DF2's lattice (a = 3.215, c = 7.867 Å), and is 8.3 Å thick, with its lowest 57% of atoms held and Si outermost. In rev-vdW-DF2 it had the lowest surface energy of 19 endings of 9 low-index faces that aren't polar, each in its smallest cell, at chemical potentials midway between those of the film's equilibria with its two neighbouring solids. In rev-vdW-DF2's tests of this slab with Cl, CO and an adatom, a finer k-mesh than the energies' moved an energy of adsorption by up to 0.02 eV (1.8%), a wider cell (where the site was the same) by 0.03 eV (2.3%), and more held layers by 0.09 eV (7.4%), where the percentages are of those energies' mean size. Its outer atoms shift off their symmetric places, in patterns that lie within 0.02 eV a cell of one another. The film is taken to be this form of the crystal, though it may grow in another, or be amorphous.", "method": "Plane-wave PAW DFT in our DFT code. rev-vdW-DF2 made the structures and vibrations, from starts that learned potentials proposed, and r²SCAN+rVV10, optB88-vdW and RPBE are single points on those structures. optB88-vdW is close kin to rev-vdW-DF2, so their agreement shows little, and RPBE has no dispersion, so it binds large fragments too weakly. A star marks what is adsorbed. Each fragment is alone in its cell on a clean face, where a film that grows is crowded and rough. Energies are electronic, with no zero-point energy unless they say so. The slab is Mo24Si60, with its lowest 48 atoms held, in a cell of 1.24 nm² by 25 Å, with a dipole correction. Its k-mesh is 2×2 shifted for structures and 3×3 for energies, which are extrapolated from a Gaussian smearing of 0.2 eV. Each energy had a search for lower electronic states. rev-vdW-DF2's also tested for a magnet, and the other methods have spin only where it found one. Wavenumbers are with the slab held still, so by the reduced mass the stretch of a bond to one of its atoms is too low, by up to about half where that atom is much the lighter. Reactants and products are each at their lowest found, and apart, from runs that aren't among those timed here. Free molecules and solids were relaxed in rev-vdW-DF2 too, in cells and meshes of their own, and each method has one cutoff for them and the slab. Atoms count as bonded within 1.22 times the sum of their covalent radii plus 0.1 Å, and hollows of different stacking aren't told apart.", "search": "The learned potential PET-MAD began 18 scans and 40 guesses with the bonds half made, and refined the lowest, which it also tried at 24 other places. Another learned potential climbed from 32 copies of the lowest tops. DFT tried 3 of the lowest paths, and a lower one may exist. Moves between sites and conformers are taken to be faster than the step. One calculator jumped between all these structures, which is the likely cause of any warning on its trajectory's energy.", "known_errors": ["Against 15 barriers of small molecules on Ru, Rh, Ir and NiAl, derived from measurements (three are those of functionals that match molecular beams, one of them RPBE), the mean absolute error was 0.41 eV (46% of the mean size) in rev-vdW-DF2, 0.50 (55%) in r²SCAN+rVV10, 0.35 (39%) in optB88-vdW and 0.16 (18%) in RPBE. On average rev-vdW-DF2 put the 7 from the gas 0.56 eV (77%) too low, the 5 splittings on the surface 0.29 eV (31%) too low and the 3 recombinations 0.28 eV (22%) too high. In rev-vdW-DF2, 29 differences between them of over 0.2 eV (0.87 on average) were 58% off, and 86% had the right sign. So rev-vdW-DF2 missed our pass mark (0.2 eV and 25%, with differences under 50% off and 85% right in sign). RPBE met it. Trends between faces are barely tested. No measured case had a halogen, a precursor or a large ligand, or was on Mo or a silicide.", "A random 162 steps were searched again on PET-MAD alone, about three times as hard and from another seed. In rev-vdW-DF2 its top was over 0.1 eV lower (about 14% of a typical barrier) in 24, and that much higher in 11. Only 10 of the lower ones were converged saddles that lead to the products, and those were at most 0.5 eV lower.", "As a test of the program alone, VASP made r²SCAN+rVV10 single points on the same structures for 1099 steps of smaller fragments without spin. Its barriers differed from our DFT code's by a mean 0.004 eV (0.6% of their mean size), and by at most 0.03."], "outcome": "The top is a saddle that was converged on DFT's forces, with a negative curvature along its mode. DFT relaxations from its two sides gave the structures before and after it. Those could stop at 0.05 eV/Å, so either may be a shelf and no true minimum.", "top_above_the_reactants_eV": {"rev-vdW-DF2": 0.85, "r²SCAN+rVV10": 0.97, "optB88-vdW": 0.87, "RPBE": 0.81, "range": "0.16 eV, 18% of their mean size (0.12 eV without RPBE)"}, "top_above_the_free_molecule_eV": {"rev-vdW-DF2": -0.52, "r²SCAN+rVV10": -0.58, "optB88-vdW": -0.52, "RPBE": 0.4, "range": "0.98 eV, 194% of their mean size (0.06 eV without RPBE)", "signs": "differ, but only by RPBE's"}, "reaction_energy_eV": {"rev-vdW-DF2": -0.05, "r²SCAN+rVV10": -0.06, "optB88-vdW": -0.1, "RPBE": 0.0, "range": "0.10 eV, of values near zero (0.05 eV without RPBE)", "signs": "too near zero to tell"}, "rates": {"about": "By transition-state theory, at kT/h over the highest in free energy of the top and the two sides, with no tunnelling, diffusion or count of equivalent paths. Where two fragments meet, a constant is per site, and is to be multiplied by both coverages. The adsorbate's atoms vibrate harmonically on a rigid slab, with imaginary modes and those under 50 cm⁻¹ raised to that, which understates the entropy of what is loosely bound.", "°C": [200, 300, 400], "forward": {"rev-vdW-DF2_zero_point_change_to_the_top_eV": -0.19, "rev-vdW-DF2_prefactor_over_the_top_at_300_°C_per_s": "1.8e+13", "log10_rate_constant_per_s": {"rev-vdW-DF2": [6.1, 7.4, 8.4], "r²SCAN+rVV10": [4.8, 6.3, 7.5], "optB88-vdW": [5.9, 7.3, 8.3], "RPBE": [6.5, 7.8, 8.7], "range": [1.7, 1.5, 1.2], "range_without_RPBE": [1.3, 1.1, 0.9]}}, "backward": {"rev-vdW-DF2_zero_point_change_to_the_top_eV": -0.07, "rev-vdW-DF2_prefactor_over_the_top_at_300_°C_per_s": "7.5e+13", "log10_rate_constant_per_s": {"rev-vdW-DF2": [4.9, 6.5, 7.7], "r²SCAN+rVV10": [3.5, 5.4, 6.7], "optB88-vdW": [4.2, 5.9, 7.2], "RPBE": [5.9, 7.3, 8.4], "range": [2.4, 1.9, 1.7], "range_without_RPBE": [1.4, 1.1, 1.0]}}, "from_the_gas": {"about": "Of an ideal gas that is trapped at every collision, and then either leaves or takes this step, on 15 sites a nm².", "collisions_per_site_and_s_at_10_Pa": [9800.0, 8900.0, 8200.0], "log10_chance_per_collision": {"rev-vdW-DF2": [0.0, -0.1, -0.3], "r²SCAN+rVV10": [0.0, 0.0, -0.2], "optB88-vdW": [0.0, -0.1, -0.3], "RPBE": [-8.1, -7.4, -6.9], "range": [8.1, 7.4, 6.7], "range_without_RPBE": [0.0, 0.1, 0.1]}}}, "in_rev-vdW-DF2": {"apart": {"cyclo[CH2CH2CH2CHCH]*": "C to 1 Si (×2)", "cyclo[CH2CH2CHCHCH]*": "C to 1 Si (×3)", "H*": "H to 1 Si"}, "along_the_path": {"before": {"eV_against_the_top_on_the_structures_mesh": -0.74, "parting_C11–H13_Å": 1.11, "bonded": "C to 1 Si (×2)"}, "top": {"eV_against_the_top_on_the_structures_mesh": 0.0, "parting_C11–H13_Å": 1.45, "bonded": "C to 1 Si; H to 1 Si"}, "after": {"eV_against_the_top_on_the_structures_mesh": -0.7, "parting_C11–H13_Å": 2.93, "bonded": "C to 1 Si; H to 1 Si"}}, "at_the_top": {"bonds_to_the_slab_Å": {"C3–Si(s)": [1.97], "H13–Si(s)": [1.68]}, "own_bonds_Å": {"C1–C3": 1.5, "C3–C5": 1.55, "C5–C8": 1.55, "C1–C11": 1.41, "C8–C11": 1.53}, "bader_charge_e": -0.82, "bader_charges_e": {"C1": -0.12, "C3": -0.55, "C5": 0.04, "C8": 0.04, "C11": -0.05}, "work_function_eV": {"clean": 4.58, "with_it": 4.12}, "largest_move_of_a_slab_atom_Å": 0.3, "wavenumbers_cm-1": "828i 59 81 122 168 214 269 427 517 650 709 738 795 843 886 889 920 975 983 1023 1041 1079 1150 1177 1211 1253 1271 1304 1319 1419 1439 1464 2906 2929 2941 2970 2988 3029 3089", "structure_Å": "C1 0.00 0.00 2.15; H2 -0.74 -0.80 2.16; C3 1.47 -0.28 2.04; H4 1.73 -1.26 2.45; C5 2.14 0.89 2.80; H6 3.07 1.24 2.33; H7 2.39 0.55 3.82; C8 1.08 2.01 2.87; H9 1.09 2.54 3.84; H10 1.25 2.77 2.10; C11 -0.26 1.30 2.63; H12 -1.12 1.48 3.28; H13 -0.86 2.14 1.62; Si(s) 1.94 -0.43 0.13; Si(s) -1.15 2.69 0.06"}}, "notes": ["No barrier was sought between the gas and its adsorbed state."], "doubts": ["Some of these results are doubtful; see the notes after them."], "notes_on_the_results": {"doubts": ["cyclo[CH2CH2CHCHCH]* moves an atom of the slab by 1.2 Å, so it doesn't simply lie on the face as that was cut."]}, "run_times": ["a search for a fragment's poses with the learned potential PET-MAD (97 atoms): 524 s on 16 vCPUs (AMD EPYC).", "a search for a step's saddles with the learned potential PET-MAD (97 atoms): 975 s on 16 vCPUs (AMD EPYC).", "rev-vdW-DF2 search for a saddle and its ends in our DFT code, with the learned potential PET-MAD choosing the steps, 2 runs (97 atoms): 455 to 464 s each on 16 vCPUs (AMD EPYC, Intel Xeon).", "rev-vdW-DF2 relaxation of a slab in our DFT code (84 atoms): 23 s on 16 vCPUs (AMD EPYC).", "rev-vdW-DF2 single point on a slab in our DFT code, with a search for lower electronic states, 3 runs (84 to 97 atoms): 16 to 779 s each on 16 vCPUs (AMD EPYC, Intel Xeon).", "r²SCAN+rVV10 single point on a slab in our DFT code, with a search for lower electronic states, 2 runs (84 to 97 atoms): 92 to 435 s each on 16 vCPUs (AMD EPYC, Intel Xeon).", "optB88-vdW single point on a slab in our DFT code, with a search for lower electronic states, 2 runs (84 to 97 atoms): 29 to 132 s each on 16 vCPUs (AMD EPYC, Intel Xeon).", "RPBE single point on a slab in our DFT code, with a search for lower electronic states, 2 runs (84 to 97 atoms): 34 to 41 s each on 16 vCPUs (AMD EPYC).", "searches for saddles and their ends with a learned potential, and not DFT (97 atoms): 7 s on one shared H100.", "rev-vdW-DF2 force constants of an adsorbate by finite differences in our DFT code, 3 runs (97 atoms): 289 to 617 s each on 16 vCPUs (AMD EPYC, Intel Xeon)."]}